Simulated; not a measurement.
{"material": "amorphous La₅₇Hf₂₂Zr₁₆Si₅ oxynitride with 16% N", "family": "amorphous high-κ oxides", "design": {"base": "La", "second": "Si", "second_percent": 5, "third": "Hf", "third_percent": 22, "fourth": "Zr", "fourth_percent": 16, "nitrogen": 16}, "nominal_atomic_percent": {"Hf": 8.5, "La": 22.03, "N": 9.82, "O": 51.54, "Si": 1.93, "Zr": 6.18}, "method": "One cell of this glass, which learned potentials quenched from the melt and DFT then relaxed. One cell's values scatter about the glass's. Springs kept the hot anions from pairing. So fast a quench leaves more disorder than a real glass has, and the composition may really crystallise or unmix. VASP then calculated the cells in r²SCAN+rVV10 at one k-point, without spin. A cell counts as relaxed if no force is over 0.15 eV/Å. A learned potential proposes how the ions follow a strain or a field, and directions in which it slides are pinned. That can leave one cell's modulus a fifth too high. The moduli are Voigt's averages, an upper bound. Neighbours are counted within 1.32 times the cation's usual distance to its three nearest anions, and their means are over the cations. The mean bond length averages each kind of bond's median. The formation energy is from the elements' crystals and molecules, whose runs had their own cutoff and k-meshes, with no correction. The electrons' responses are plain r²SCAN's. The spectrum is of independent electrons on a finer mesh, with the empty bands raised by HSE06's shift. Tauc's line is fitted where α is 30,000 to 200,000 per cm, and no gap is given where it ends well below the cells' lowest transitions. The index is at 633 nm, from ε∞ in a finite field, with that spectrum's dispersion.", "check_against_measurements": {"summary": "Against measurements on dense films and bulk glasses of oxides and oxynitrides, this method's mean error, and its root-mean-square error in a change, were: density 1% low and 5% (45 cases); Young's modulus 18% low and 21% (29 cases); index 1% high and 3% (34 cases); dielectric constant κ 3% low and 37% (76 cases); Tauc gap 13% low and 23% (31 cases, and 1 with no value). Over amorphous materials of all sorts, they were 1% high and 2% for 50 bond lengths, and 1% high and 13% for 53 coordination numbers. No formation energy or thermal conductivity was compared.", "properties": {"density": {"bar": "met", "least_change_taken_as_resolved": "12%"}, "Young's modulus": {"bar": "missed, with an error in a change of 21% (23% among films), against a bar of 11% and 64% for predicting no change", "least_change_taken_as_resolved": "26%"}, "refractive index": {"bar": "missed, with an error in a change of 4.1% among films, against a bar of 3.5% and 19% for predicting no change", "least_change_taken_as_resolved": "7%"}, "dielectric constant κ": {"bar": "missed, with an error in a change of 37% (45% among films), against a bar of 15% and 90% for predicting no change", "least_change_taken_as_resolved": "57%"}, "Tauc gap": {"bar": "missed, with an error in a change of 23%, against a bar of 9% and 39% for predicting no change", "least_change_taken_as_resolved": "26%"}, "mean bond length": {"bar": "missed, with an error in a change of 2.7% among films, against a bar of 2% and 22% for predicting no change", "least_change_taken_as_resolved": "4%"}, "mean coordination number": {"bar": "missed, with an error in a change of 13% (15% among films), against a bar of 10% and 69% for predicting no change", "least_change_taken_as_resolved": "17%"}}}, "known_limit": "In the comparison with measurements, five of nine films with much La or Zr had a calculated κ of 1.6 to 1.8 times the measured one, though two of LaLuO₃ had a third too little. So a rise in κ that comes from adding either may not be real.", "atoms_in_the_cell": {"Hf": 8, "La": 22, "N": 10, "O": 52, "Si": 2, "Zr": 7}, "density_g_per_cm3": 6.473, "youngs_modulus_gpa": 88.249, "mean_coordination": 6.0, "mean_bond_length_angstrom": 2.315, "formation_energy_ev_per_atom": -3.328, "static_dielectric_constant": 23.97, "refractive_index": 2.148, "tauc_gap_ev": 4.1, "bulk_modulus_gpa": 76.243, "shear_modulus_gpa": 33.758, "electronic_dielectric_constant": 4.428, "hse06_gap_between_levels_at_gamma_ev": 4.196, "failures": [], "structure_from_the_learned_potential": {"cubic_cell_side_angstrom": 11.671, "positions_angstrom": {"Hf": [[9.716, 8.033, 5.459], [7.493, 1.755, 11.386], [10.938, 3.754, 9.149], [5.085, 3.347, 9.524], [5.598, 6.572, 3.857], [8.538, 7.404, 2.558], [3.391, 9.73, 4.059], [5.625, 7.045, 10.273]], "La": [[8.66, 5.034, 11.287], [11.588, 8.355, 1.316], [10.933, 7.607, 9.259], [9.402, 0.948, 5.169], [2.337, 3.555, 3.235], [5.802, 11.182, 9.329], [4.527, 4.277, 6.275], [7.789, 5.922, 7.41], [0.974, 9.882, 7.081], [8.251, 11.257, 2.09], [4.832, 1.087, 3.939], [1.631, 6.675, 4.98], [2.667, 5.847, 9.155], [6.703, 9.962, 5.067], [1.912, 11.363, 1.555], [4.416, 8.254, 7.02], [5.208, 9.459, 1.098], [10.534, 4.114, 5.024], [1.517, 2.473, 6.745], [1.903, 2.645, 10.861], [10.781, 11.57, 10.44], [3.107, 6.611, 1.296]], "N": [[7.889, 8.949, 1.415], [7.23, 3.474, 0.718], [9.261, 0.933, 0.369], [3.511, 10.183, 8.362], [6.575, 1.748, 9.568], [7.667, 6.945, 10.471], [3.704, 11.094, 11.476], [6.187, 0.433, 0.661], [3.42, 3.649, 8.458], [3.674, 7.84, 10.877]], "O": [[6.687, 9.77, 7.432], [10.328, 0.388, 2.878], [9.872, 5.526, 9.222], [5.62, 6.86, 8.361], [10.737, 10.169, 8.439], [9.337, 6.081, 5.611], [5.756, 3.202, 3.722], [11.398, 1.929, 5.414], [5.134, 10.447, 3.19], [7.334, 5.727, 2.86], [6.382, 3.923, 7.954], [3.687, 1.398, 1.721], [3.119, 6.237, 6.862], [5.224, 7.26, 1.93], [7.293, 0.343, 4.102], [11.563, 7.945, 6.143], [9.178, 10.07, 5.708], [1.009, 6.389, 2.577], [8.321, 10.521, 9.799], [9.042, 8.052, 7.542], [2.423, 8.834, 5.581], [2.111, 4.396, 0.895], [8.422, 0.491, 7.406], [2.182, 0.223, 6.818], [7.672, 7.961, 4.32], [6.108, 9.116, 10.629], [3.353, 2.558, 5.094], [9.054, 2.918, 9.535], [4.251, 2.094, 10.981], [11.432, 4.019, 7.319], [10.206, 8.848, 11.082], [2.557, 11.468, 3.758], [9.902, 6.31, 1.367], [4.892, 8.254, 4.683], [0.204, 1.862, 9.369], [3.797, 5.618, 3.751], [0.922, 4.564, 9.967], [1.472, 8.279, 8.868], [2.588, 8.969, 2.331], [0.501, 1.28, 0.637], [8.669, 3.092, 6.3], [10.66, 3.723, 0.111], [4.878, 5.138, 10.501], [0.65, 6.806, 11.589], [9.104, 2.857, 3.203], [6.105, 5.872, 5.691], [10.2, 8.163, 3.433], [4.743, 0.878, 7.641], [0.033, 3.619, 2.594], [1.284, 4.434, 5.054], [4.39, 10.759, 5.78], [0.993, 10.067, 11.361]], "Si": [[3.706, 11.429, 7.158], [4.535, 0.851, 0.381]], "Zr": [[2.678, 9.497, 10.221], [7.337, 3.698, 2.708], [10.53, 2.032, 1.687], [0.149, 5.104, 1.063], [8.717, 10.13, 7.81], [8.143, 8.817, 11.041], [7.86, 2.352, 8.046]]}}, "structure_relaxed_by_dft": {"cubic_cell_side_angstrom": 11.642, "positions_angstrom": {"Hf": [[9.695, 7.991, 5.446], [7.531, 1.745, 11.28], [10.869, 3.692, 9.149], [5.166, 3.489, 9.736], [5.606, 6.507, 3.854], [8.532, 7.36, 2.55], [3.379, 9.671, 4.025], [5.616, 7.111, 10.307]], "La": [[8.653, 5.06, 11.266], [11.603, 8.326, 1.298], [10.941, 7.543, 9.224], [9.335, 0.901, 5.165], [2.379, 3.563, 3.232], [5.79, 11.163, 9.267], [4.523, 4.254, 6.427], [7.757, 5.984, 7.478], [0.99, 9.856, 7.045], [8.202, 11.251, 2.087], [4.8, 1.075, 4.053], [1.588, 6.625, 4.951], [2.663, 5.924, 9.211], [6.675, 9.898, 5.051], [1.895, 11.379, 1.583], [4.367, 8.209, 6.987], [5.186, 9.466, 1.091], [10.41, 4.069, 4.992], [1.415, 2.47, 6.712], [1.964, 2.657, 10.735], [10.785, 11.561, 10.378], [3.177, 6.54, 1.258]], "N": [[7.913, 8.93, 1.416], [7.17, 3.472, 0.584], [9.268, 0.907, 0.36], [3.553, 10.208, 8.335], [6.482, 1.751, 9.526], [7.672, 6.971, 10.385], [3.706, 11.153, 11.427], [6.222, 0.449, 0.66], [3.508, 3.677, 8.661], [3.683, 7.947, 10.908]], "O": [[6.676, 9.644, 7.412], [10.355, 0.342, 2.833], [9.773, 5.455, 9.165], [5.463, 6.802, 8.417], [10.73, 10.173, 8.381], [9.302, 6.047, 5.625], [5.662, 3.197, 3.605], [11.34, 1.872, 5.376], [5.119, 10.424, 3.184], [7.345, 5.645, 2.836], [6.448, 4.03, 8.125], [3.724, 1.36, 1.818], [3.057, 6.161, 6.869], [5.279, 7.248, 1.929], [7.231, 0.346, 4.117], [11.536, 7.907, 6.146], [9.142, 10.026, 5.678], [1.034, 6.379, 2.536], [8.317, 10.538, 9.765], [9.06, 8.029, 7.542], [2.392, 8.768, 5.531], [2.106, 4.365, 0.846], [8.323, 0.458, 7.384], [2.193, 0.245, 6.797], [7.651, 7.891, 4.31], [6.126, 9.15, 10.617], [3.329, 2.618, 5.149], [9.029, 2.744, 9.547], [4.292, 2.212, 11.114], [11.23, 3.915, 7.272], [10.221, 8.819, 11.006], [2.52, 11.412, 3.787], [9.889, 6.262, 1.365], [4.872, 8.193, 4.65], [0.251, 1.838, 9.268], [3.771, 5.61, 3.689], [0.922, 4.572, 9.79], [1.514, 8.285, 8.837], [2.605, 8.955, 2.275], [0.53, 1.319, 0.599], [8.524, 3.011, 6.217], [10.668, 3.75, 11.632], [4.81, 5.282, 10.732], [0.655, 6.769, 11.499], [9.03, 2.789, 3.12], [6.043, 5.861, 5.727], [10.203, 8.097, 3.429], [4.827, 0.902, 7.387], [0.013, 3.609, 2.561], [1.19, 4.398, 5.031], [4.357, 10.641, 5.745], [0.991, 10.093, 11.347]], "Si": [[3.726, 11.412, 7.095], [4.567, 0.892, 0.442]], "Zr": [[2.681, 9.566, 10.214], [7.265, 3.631, 2.605], [10.523, 1.987, 1.67], [0.155, 5.078, 1.066], [8.703, 10.095, 7.787], [8.161, 8.832, 11.012], [7.793, 2.335, 8.02]]}}, "run_times": ["melt and quench on the learned potential PET-MAD-S 1.6 (with VASP's single points, to correct its pressure), 6 runs (96 to 101 atoms): 6,583 to 8,372 s each on 4 vCPUs (AMD EPYC).", "r²SCAN+rVV10 relaxation in VASP, 6 runs (96 to 101 atoms): 596 to 3,180 s each on 16 vCPUs (AMD EPYC, Intel Xeon).", "r²SCAN response to a field in VASP, 4 runs (98 to 101 atoms): 2,657 to 7,545 s each on 16 vCPUs (AMD EPYC, Intel Xeon).", "r²SCAN response to a field in VASP (again, by damped steps, as the Born charges had missed their sum rule) (101 atoms): 7,464 s on 16 vCPUs (AMD EPYC).", "r²SCAN+rVV10 force constants in VASP, 4 runs (98 to 101 atoms): 1,227 to 3,517 s each on 16 vCPUs (AMD EPYC, Intel Xeon).", "r²SCAN+rVV10 elastic constants in VASP, 6 runs (96 to 101 atoms): 1,366 to 4,557 s each on 16 vCPUs (AMD EPYC, Intel Xeon).", "HSE06 levels in VASP, 4 runs (98 to 101 atoms): 406 to 693 s each on 16 vCPUs (AMD EPYC, Intel Xeon).", "r²SCAN optical spectrum in VASP, 4 runs (98 to 101 atoms): 1,488 to 2,126 s each on 16 vCPUs (AMD EPYC, Intel Xeon)."]}